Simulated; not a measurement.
{"formula": "La3PdSn3Ge2", "space_group": "P-62m", "property": "optical response and colour of a metal", "method": {"name": "r²SCAN", "program": "dft", "known_error": "In our tests on 21 metals, its reflectance near 633 nm missed the measured one by 4 percentage points in the median, but by 19 to 28 in copper, TiN and AuAl₂, and in an earlier test by 38 in VN."}, "notes": ["The spectrum is that of independent particles, without local fields or spin–orbit coupling. The free electrons' damping isn't calculated, but taken as 0.1 eV. The transitions between bands are smeared by 0.1 eV, and their lifetimes, which would smooth peaks and dips, are left out.", "A reflectance is a flat surface's at normal incidence, and the colour is that of its mirror reflection in daylight. They and ε are means over polarisations. The film is free-standing and has that mean ε, and the sunlight is AM1.5G. The sphere is far smaller than the wavelength, and a value for a range is a mean over photon energy. The dip is the lowest clear local minimum from 390 to 750 nm, and its place is only rough.", "r²SCAN misplaces the f levels of La, so the transitions from or to them are unreliable.", "The lowest plasmon is taken as the first energy at which ε₁ rises through zero with an ε₂ under 2, or under 5 if that zero is sharp. The strongest peak of energy loss can lie far higher. Over 8 eV ε₁ often grazes zero, so the plasmon can be many eV wide, and another zero could have counted. Its energy hasn't been tested against measurement."], "values": {"unscreened_plasma_energy_of_free_electrons_eV": 3.14, "least_unscreened_plasma_energy_over_polarisations_eV": 2.25, "polarisation_of_plasmon_and_onset": "across c", "lowest_plasmon_eV": 13.32, "interband_onset_eV": null, "reflectance_percent": {"450 nm": 53, "550 nm": 52, "633 nm": 56, "650 nm": 56}, "permittivity_at_633_nm": {"ε1": -2.2, "ε2": 23}, "dip_in_reflectance": {"wavelength_nm": 480, "reflectance_percent": 50}, "interband_ε2": {"0.5 eV": 101, "0.75 eV": 44, "1 eV": 25, "1.25 eV": 23, "1.5 eV": 28, "2 eV": 22, "3 eV": 15, "5 eV": 7.9}, "plasmonic_quality_−ε1/ε2_at_633_nm": 0.1, "colour_CIELAB": {"L*": 78, "a*": 3, "b*": 1, "C*": 3}, "sunlight_absorbed_by_an_opaque_piece_percent": 42, "daylight_through_a_10_nm_film_percent": 24, "width_of_hyperbolic_range_eV": 0.0, "absorption_of_a_small_sphere_in_water_um2_per_um3": {"400 to 700 nm": 14, "700 to 1350 nm": 5.8}, "mean_interband_ε2_from_800_to_2500_nm": 37}, "structure": {"cell": {"a": 7.723, "c": 4.456}, "sites": [["La", "3f", 0.401, 0, 0], ["Pd", "1a", 0, 0, 0], ["Sn", "3g", 0.7599, 0, 0.5], ["Ge", "2d", "1/3", "2/3", 0.5]], "relaxed_in": "r²SCAN", "starting_structure": "a calculated one from the Alexandria database"}, "ground_state": {"method": "r²SCAN", "program": "dft", "energy_above_hull_meV_per_atom": 82, "magnetic_order": "none"}, "notes_on_the_results": {"notes": ["The free electrons' plasma energy is 3.14 eV (3.5 across c and 2.2 along c). The plasmon is given for light polarised across c, where the crystal conducts best. That polarisation's ε₁ first rises through zero at 1.13 eV, but with an ε₂ of 27 that is too damped to count as a plasmon. The lowest zero that is sharp, or has little loss, is the plasmon at 13.32 eV.", "For light polarised across c, the ε₂ of the transitions between bands is already over 1 at 0.3 eV, the lowest energy that is looked at, so no onset is given. A clear window, in which it stays under 1 just above the plasmon, is looked for only where the plasmon lies under 5 eV.", "At 633 nm, by axis, ε is −4.9 + 26i across c and 3.2 + 15i along c. Depending on the polarisation, it reflects 62% across c and 46% along c, a contrast of 15 points by the unrounded values.", "The absorption of a small sphere of it in water has no strong, clear peak between 0.5 and 5 eV, but rises to 66 μm² per μm³ by 5 eV. The sphere's plasmon needs ε₁ near −3.5 and a small ε₂.", "From 1.58 eV to 3.96 eV, ε₁ is negative for one polarisation and positive for another, and that is the widest of several such stretches. But to count as hyperbolic it has to be larger in size than ε₂ in both, and no such range is 0.05 eV wide. Within that stretch it comes nearest at 2.85 eV, where ε is −6.9 + 19i across c and 4.6 + 13i along c."]}, "run_times": {"this_property": ["r²SCAN single point with independent-particle optics (9 atoms, 360 k-points, 167 bands, k·p interpolation between the k-points): 1.8 min on 4 vCPUs (AMD EPYC)."]}}